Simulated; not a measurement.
{"formula": "Mg2I3Br", "space_group": "C2/m", "property": "electric field gradients and quadrupole couplings", "method": {"name": "r²SCAN+rVV10", "program": "dft", "known_error": "In our tests on 74 crystals, 83 quadrupole couplings of various elements lay typically 10% from the measured ones, and within 25% four times in five, though small ones can be far off."}, "notes": ["The gradients are for atoms at rest. Vzz is the tensor's principal value of largest size. A coupling is the size of eQVzz/h, for the isotope's tabulated quadrupole moment Q (Stone, IAEA, INDC(NDS)-0833, 2021). A site's number counts its element's sites in the structure's order.", "Spin–orbit coupling is left out, which can move the gradients at and beside I. In our tests it moved some heavy elements' by next to nothing, and Bi's in Bi₂Se₃ by over half.", "The remaining notes are on the crystal's structure and ground state.", "The gap of a halide in r²SCAN+rVV10 is typically 25 to 35% too narrow, by our tests.", "With spin–orbit coupling a gap in r²SCAN+rVV10 is usually too narrow, so it needn't be nearer the real one than the gap without."], "values": {"sites": {"Mg1": {"Vzz_1e21_V_per_m2": -0.36, "asymmetry": 0.57, "isotope": "25Mg", "quadrupole_coupling_size_MHz": 1.71, "highest_NQR_line_MHz": 0.486}, "Mg2": {"Vzz_1e21_V_per_m2": 0.23, "asymmetry": 0.27, "isotope": "25Mg", "quadrupole_coupling_size_MHz": 1.12, "highest_NQR_line_MHz": 0.331}, "I1": {"Vzz_1e21_V_per_m2": -2.15, "asymmetry": 0.18, "isotope": "127I", "quadrupole_coupling_size_MHz": 35.7, "highest_NQR_line_MHz": 10.6}, "I2": {"Vzz_1e21_V_per_m2": -2.33, "asymmetry": 0.45, "isotope": "127I", "quadrupole_coupling_size_MHz": 38.8, "highest_NQR_line_MHz": 11.2}, "I3": {"Vzz_1e21_V_per_m2": 4.56, "asymmetry": 0.68, "isotope": "127I", "quadrupole_coupling_size_MHz": 75.8, "highest_NQR_line_MHz": 21.1}, "Br": {"Vzz_1e21_V_per_m2": -6.54, "asymmetry": 0.49, "Vzz_axis": "at 62° to its shortest bond (to Mg)", "isotope": "79Br", "quadrupole_coupling_size_MHz": 48.8, "highest_NQR_line_MHz": 25.3}}}, "structure": {"cell": {"a": 17.895, "b": 4.087, "c": 14.067, "beta": 129.88}, "sites": [["Mg", "4i", 0.2497, 0, 0.1271], ["Mg", "4i", 0.2506, 0, 0.6283], ["I", "4i", 0.1242, 0, 0.1892], ["I", "4i", 0.3729, 0, 0.5537], ["I", "4i", 0.3733, 0, 0.0638], ["Br", "4i", 0.1483, 0, 0.7089]], "relaxed_in": "r²SCAN+rVV10", "starting_structure": "a calculated one from the Alexandria database"}, "ground_state": {"method": "r²SCAN+rVV10", "program": "dft", "energy_above_hull_meV_per_atom": 12, "magnetic_order": "none"}, "notes_on_the_results": {"notes": ["By Löwdin's projections, Br's p orbital along the axis of Vzz holds 1.93 electrons, and the two across it 1.89 each on average. These counts move charge from anions to cations, so they compare only between sites with like neighbours, and to about 0.03 electron. In our tests an imbalance of under 0.2 electron followed the gradient poorly."]}, "run_times": {"this_property": ["r²SCAN+rVV10 single point with electric field gradients (12 atoms, 108 k-points): 13 s on 16 vCPUs (Intel Xeon).", "r²SCAN+rVV10 single point (12 atoms, 108 k-points): 20 s on 16 vCPUs (Intel Xeon).", "Together these used 8.8 vCPU-minutes."]}}